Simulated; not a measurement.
{"series": "Responses to fields and strains: Fluorite oxides with 2 Sr on cation sites and 2 anion vacancies, in a cell of 32 formula units, as a (001) film at 0% strain", "what_changes": "the host", "about": "These values are gathered from the members' own records, and the series may have further members that aren't given here. A pair of members is compared in the methods that have both. The methods disagree on it if two put it in opposite orders, each by more than any stated margin, and it's otherwise too close to tell if one is within that margin. Signs are counted likewise. A percentage is null where the mean size is within the margin. Agreement between methods doesn't show that they're right.", "quantities": [{"quantity": "the polar phase's static permittivity normal to the film", "methods_and_checks": ["DFT, for one domain at 0 K, from structures that the learned potential PET-MAD proposed. Each functional has its own relaxations. Against measurements, the static permittivity of stress-free cells in r²SCAN+rVV10 had errors of −31 to +145% (8 values) in HfO2 and its alloys and −11 to +27% (6 values) in ZrO2 and its alloys."], "members": [{"member": "Hf0.5Zr0.5O2", "r²SCAN+rVV10": 25.4, "r²SCAN": 26.2, "PBEsol": 26.3, "LDA": 25.0}, {"member": "HfO2", "r²SCAN+rVV10": 22.5, "r²SCAN": 23.2, "PBEsol": 23.5, "LDA": 22.1}, {"member": "ZrO2", "r²SCAN+rVV10": 28.8, "r²SCAN": 29.7, "PBEsol": 29.6, "LDA": 28.3}], "agreement": {"margin": 0.3, "all methods": {"on_each_member's_sign": {"agree": 3, "disagree": 0}, "on_each_pair's_order": {"agree": 3, "disagree": 0}}, "r²SCAN against r²SCAN+rVV10": {"on_each_member's_sign": {"agree": 3, "disagree": 0}, "on_each_pair's_order": {"agree": 3, "disagree": 0}, "mean_difference": 0.8, "mean_absolute_difference_as_percent_of_the_mean_size": 3.1, "mean_absolute_difference_in_changes_between_members_as_percent_of_their_mean_size": 3.2}, "PBEsol against r²SCAN+rVV10": {"on_each_member's_sign": {"agree": 3, "disagree": 0}, "on_each_pair's_order": {"agree": 3, "disagree": 0}, "mean_difference": 0.9, "mean_absolute_difference_as_percent_of_the_mean_size": 3.5, "mean_absolute_difference_in_changes_between_members_as_percent_of_their_mean_size": 3.2}, "LDA against r²SCAN+rVV10": {"on_each_member's_sign": {"agree": 3, "disagree": 0}, "on_each_pair's_order": {"agree": 3, "disagree": 0}, "mean_difference": -0.433, "mean_absolute_difference_as_percent_of_the_mean_size": 1.7, "mean_absolute_difference_in_changes_between_members_as_percent_of_their_mean_size": 1.6}}}, {"quantity": "the polar phase's e33, in C/m²", "methods_and_checks": ["DFT, for one domain at 0 K, from structures that the learned potential PET-MAD proposed. Each functional has its own relaxations. Signs are for an axis along the polarisation, as counted from the fluorite structure. This quantity wasn't checked against measurements in HfO2 or ZrO2."], "members": [{"member": "Hf0.5Zr0.5O2", "r²SCAN": -1.29, "PBEsol": -1.35}, {"member": "HfO2", "r²SCAN": -1.26, "PBEsol": -1.3}, {"member": "ZrO2", "r²SCAN": -1.38, "PBEsol": -1.45, "LDA": -1.73}]}, {"quantity": "the polar phase's d33 with its plane clamped, in pm/V", "methods_and_checks": ["DFT, for one domain at 0 K, from structures that the learned potential PET-MAD proposed. Each functional has its own relaxations. Signs are for an axis along the polarisation, as counted from the fluorite structure. This quantity wasn't checked against measurements in HfO2 or ZrO2."], "members": [{"member": "Hf0.5Zr0.5O2", "r²SCAN": -3.72, "PBEsol": -4.03, "LDA": -4.55}, {"member": "HfO2", "r²SCAN": -3.47, "PBEsol": -3.75, "LDA": -4.06}, {"member": "ZrO2", "r²SCAN": -4.1, "PBEsol": -4.42, "LDA": -5.06}]}, {"quantity": "the tetragonal phase's static permittivity normal to the film, with its fourfold axis in the film's plane", "methods_and_checks": ["DFT, for one domain at 0 K, from structures that the learned potential PET-MAD proposed. Each functional has its own relaxations. Against measurements, the static permittivity of stress-free cells in r²SCAN+rVV10 had errors of −31 to +145% (8 values) in HfO2 and its alloys and −11 to +27% (6 values) in ZrO2 and its alloys."], "members": [{"member": "Hf0.5Zr0.5O2", "note": "In every method the tetragonal cell has distorted with the cell's own period, and only 36% of the Hf and Zr that could have eight bonds keep them. That can halve its permittivity.", "r²SCAN+rVV10": 35.1, "r²SCAN": 35.4, "PBEsol": 36.3, "LDA": 33.6}, {"member": "HfO2", "note": "In every method the tetragonal cell has distorted with the cell's own period, and only 31 to 36% of the Hf and Zr that could have eight bonds keep them. That can halve its permittivity.", "r²SCAN+rVV10": 27.6, "r²SCAN": 29.0, "PBEsol": 30.1, "LDA": 27.9}, {"member": "ZrO2", "note": "In r²SCAN+rVV10, r²SCAN and PBEsol the tetragonal cell has distorted with the cell's own period, and only 44% of the Hf and Zr that could have eight bonds keep them. That can halve its permittivity. The other methods are in a less distorted form.", "r²SCAN+rVV10": 44.3, "r²SCAN": 40.9, "PBEsol": 40.9, "LDA": 84.6}], "agreement": {"margin": 0.4, "all methods": {"on_each_member's_sign": {"agree": 3, "disagree": 0}, "on_each_pair's_order": {"agree": 3, "disagree": 0}}, "r²SCAN against r²SCAN+rVV10": {"on_each_member's_sign": {"agree": 3, "disagree": 0}, "on_each_pair's_order": {"agree": 3, "disagree": 0}, "mean_difference": -0.567, "mean_absolute_difference_as_percent_of_the_mean_size": 4.8, "mean_absolute_difference_in_changes_between_members_as_percent_of_their_mean_size": 28.7}, "PBEsol against r²SCAN+rVV10": {"on_each_member's_sign": {"agree": 3, "disagree": 0}, "on_each_pair's_order": {"agree": 3, "disagree": 0}, "mean_difference": 0.1, "mean_absolute_difference_as_percent_of_the_mean_size": 6.6, "mean_absolute_difference_in_changes_between_members_as_percent_of_their_mean_size": 35.3}, "LDA against r²SCAN+rVV10": {"on_each_member's_sign": {"agree": 3, "disagree": 0}, "on_each_pair's_order": {"agree": 3, "disagree": 0}, "mean_difference": 13.0, "mean_absolute_difference_as_percent_of_the_mean_size": 39.3, "mean_absolute_difference_in_changes_between_members_as_percent_of_their_mean_size": 250.3}}}, {"quantity": "the monoclinic phase's static permittivity normal to the film, with its long axis (when stress-free) along the film's normal and its twofold axis in the film's plane", "methods_and_checks": ["DFT, for one domain at 0 K, from structures that the learned potential PET-MAD proposed. Each functional has its own relaxations. Against measurements, the static permittivity of stress-free cells in r²SCAN+rVV10 had errors of −31 to +145% (8 values) in HfO2 and its alloys and −11 to +27% (6 values) in ZrO2 and its alloys."], "members": [{"member": "Hf0.5Zr0.5O2", "r²SCAN+rVV10": 16.0, "r²SCAN": 16.4, "PBEsol": 16.6, "LDA": 15.6}, {"member": "HfO2", "r²SCAN+rVV10": 15.5, "r²SCAN": 16.0, "PBEsol": 16.4, "LDA": 15.2}, {"member": "ZrO2", "r²SCAN+rVV10": 17.0, "r²SCAN": 17.5, "PBEsol": 17.6, "LDA": 16.5}], "agreement": {"margin": 0.2, "all methods": {"on_each_member's_sign": {"agree": 3, "disagree": 0}, "on_each_pair's_order": {"agree": 2, "disagree": 0, "too_close_to_tell": 1}}, "r²SCAN against r²SCAN+rVV10": {"on_each_member's_sign": {"agree": 3, "disagree": 0}, "on_each_pair's_order": {"agree": 3, "disagree": 0}, "mean_difference": 0.467, "mean_absolute_difference_as_percent_of_the_mean_size": 2.9, "mean_absolute_difference_in_changes_between_members_as_percent_of_their_mean_size": 6.7}, "PBEsol against r²SCAN+rVV10": {"on_each_member's_sign": {"agree": 3, "disagree": 0}, "on_each_pair's_order": {"agree": 2, "disagree": 0, "too_close_to_tell": 1}, "mean_difference": 0.7, "mean_absolute_difference_as_percent_of_the_mean_size": 4.3, "mean_absolute_difference_in_changes_between_members_as_percent_of_their_mean_size": 20.0}, "LDA against r²SCAN+rVV10": {"on_each_member's_sign": {"agree": 3, "disagree": 0}, "on_each_pair's_order": {"agree": 3, "disagree": 0}, "mean_difference": -0.4, "mean_absolute_difference_as_percent_of_the_mean_size": 2.5, "mean_absolute_difference_in_changes_between_members_as_percent_of_their_mean_size": 13.3}}}]}